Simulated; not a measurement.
{"formula": "RhVO4", "space_group": "Pnc2", "property": "spin–orbit splittings at the band edges", "method": {"name": "r²SCAN with spin–orbit coupling", "program": "dft", "known_error": "In our tests on 11 semiconductors with no atom heavier than tellurium, r²SCAN's split-off energies were typically 5% under the measured ones (in Carrier and Wei, arXiv:cond-mat/0403409), while its gaps are usually too narrow, and its spin splittings have had only one test against measurement (Sakano et al., arXiv:1205.3005)."}, "notes": ["The bands, and so the gap, were made self-consistent with spin–orbit coupling, with no atom moved.", "Coordinates of k are in the reciprocal axes of the conventional cell."], "caution": "Some of these results are doubtful; see the notes after them.", "structure": {"cell": {"a": 4.894, "b": 4.381, "c": 5.618}, "sites": [["Rh", "2a", 0, 0, 0], ["V", "2b", 0.5, 0, 0.3339], ["O", "4c", 0.1913, 0.2243, 0.2587], ["O", "4c", 0.3425, 0.7425, 0.5223]], "relaxed_in": "r²SCAN", "starting_structure": "a calculated one from the Alexandria database"}, "values": {"r²SCAN_gap_without_the_coupling_eV": 0.24, "r²SCAN_gap_with_the_coupling_eV": 0.24, "valence_top_at": "near k = (0.5, 0.02, 0)", "conduction_bottom_at": "near k = (0.13, 0.5, 0.5)", "valence_spin_splitting_meV": 9, "valence_spin_splitting_coefficient_α_eV_Å": 0.15, "conduction_spin_splitting_meV": 21}, "ground_state": {"method": "r²SCAN", "program": "dft", "energy_above_hull_meV_per_atom": 12, "magnetic_order": "none"}, "notes_on_the_results": {"notes": ["r²SCAN's gap with the coupling, 0.24 eV, is well under HSE06's with spin–orbit coupling, 1.30, which can make the spin splittings many times too large.", "Without the coupling, neither edge is a threefold level that lies clear of the other bands, so no split-off energy is given.", "Spins at the valence edge: the band's two branches lie 8.9 meV apart. The edge lies 0.030 Å⁻¹ from the zone-boundary point k = (0.5, 0, 0), where time reversal makes them meet, and 2.5 meV higher than the band there. Near that point they part by 2αk, with a linear coefficient α of 0.15 eV Å along [0 1 0], 0.08 along [1 0 0], and next to nothing at right angles to both. The spins turn the opposite way to k as k goes round the point, in Dresselhaus's pattern. Their component along any one axis makes up at most 79% of their squared length, with each direction of k weighted by its splitting squared. Rashba's pattern makes up 10% of the spins' squared length, with the same weights.", "Spins at the conduction edge: the band's two branches lie 21 meV apart. The edge lies 0.160 Å⁻¹ from the zone-boundary point k = (0, 0.5, 0.5), where time reversal makes them meet, and 92 meV lower than the band there. That is more than the splitting, so the edge has been moved by something else, and no linear coefficient describes it.", "The remaining notes are on the crystal's structure and ground state.", "The crystal lies 12 meV per atom above another structure of this formula, one from our own calculations in space group Cmcm.", "In r²SCAN, a gap as narrow as this crystal's is often half the real one, or less."]}, "run_times": {"this_property": ["r²SCAN+SOC single point with band energies (12 atoms, 120 k-points, with a search for the band edges over many further k-points): 24 s on 16 vCPUs (AMD EPYC)."]}}